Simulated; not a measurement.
{"step": "N–H → bare N + H on a nearby anion", "site": "a dangling bond on N, backed by two Si", "place": "0.3 Å into the amorphous SiO₂ from interface 2, strained Si₀.₇₅Ge₀.₂₅(110) under nitrided SiO₂", "stack": "nitrided SiO₂ on strained Si₀.₇₅Ge₀.₂₅(110)", "series": ["X–H → bare X + H on a nearby anion (X is the site's own atom), at the dangling bond that H131 leaves in a stack of nitrided SiO₂ on Si(110), and in stacks of the same bonding, by the channel's share of Ge"], "model": "The clean cell has 235 atoms and is 10.9 × 11.5 Å in the plane. It repeats 19 Å of Si₀.₇₅Ge₀.₂₅ and 13 Å of amorphous SiO₂, with no vacuum. In the plane the Si₀.₇₅Ge₀.₂₅ has r²SCAN's lattice constant of Si (a = 5.444 Å). The alloy has its share of Ge in each plane, at random, but its atoms that bond to the film's anions are all Si, and so are those that bear H. Its band edges are those of a 16-atom cell, which in r²SCAN lay within 0.06 eV (about 10% of the gap) of the mean of six random 64-atom ones. The film is one small, fully bonded network of about 2.3 g/cm³, which stands in for the glass. It has five N atoms near interface 1 and three near interface 2, but its band edges and permittivity are taken as the pure oxide's. The channel's atoms with one, two and three bonds to O or N number 11, 0 and 0 at interface 1, and 10, 0 and 1 at interface 2. The cell has the bonds of a model of nitrided SiO₂ on Si(110). That is one of 48 networks that were annealed by switching bonds under a model of springs, with four H atoms on chosen sorts of site. The learned potential PET-MAD relaxed the lowest, and r²SCAN chose among eight for a low energy, a clean gap, a small field in the channel and a usual density. The cell was aged until 47 anneals and pushes with PET-MAD proposed nothing that r²SCAN put 0.01 eV lower. r²SCAN then relaxed its atoms and its period. A real interface has many local structures, and this is only one.", "method": "Plane-wave PAW DFT in our DFT code, with waves that fade out about a cutoff of 510 eV and end at 561, the one k-point (¼, ¼, ¼) and 0.01 eV of Gaussian smearing. A model of springs sketched routes for this step, with its possible partners and the sides from which they meet. A learned potential followed those, and proposed 3 routes. The meta-GGA r²SCAN took a single point at each one's top, and relaxed the ends of each, with all atoms free in a fixed lattice. It ran a climbing-image nudged elastic band of five inner images on 1 of them. The screened hybrid HSE06 then relaxed that route's ends and band again. The values in the double range-separated hybrid HISS are single points on HSE06's structures. The values in the GGA RPBE are single points on r²SCAN's structures. The periodic images of each stage's fitted dipole are removed by this study's own model of layered dielectrics. Every functional's start, top and end were solved with a search for lower electronic states. This is one step at one site of one model, and another mechanism can be lower. The energies have no vibrations, tunnelling or temperature.", "known_errors": "Against 10 measured activation energies of H₂'s reaction with dangling bonds and of the H's loss, with zero-point terms, HSE06 was 0.35 eV off on average (16% of their size). That missed our marks, but beat predicting no change between like cases. The others' mean misses were: HISS 0.36 eV (17%), r²SCAN 0.39 eV (18%). At the Si and Ge of a channel, its barriers counted from H₂ in the gas were on average 0.33 eV too low (21%), and its energies to free an H atom 0.48 eV too high (18%). Some of the measured barriers count from H₂ dissolved in the oxide, which could move that first error by 0.1 eV (6%) either way. Those are all in Si, SiGe, SiC or SiO₂, and no other material's, passivant's or step's energy was checked. In 162 cases drawn at random, a wider search from another seed found a top over 0.1 eV lower in r²SCAN for 11, by up to 1.05 eV (65% of its barrier). In 124 cases, VASP's r²SCAN barrier on the same structures differed by 0.01 eV on average (0.9%).", "conventions": "The reaction energy is the end's less the start's. Each is this route's own local minimum, with the reactants or the products side by side, and their lowest form can lie well under it. Atoms keep their numbers in the clean stack, but for added ones and the site's own H, which follow those, and z runs across the layers. Each near atom is given in one periodic image, so a bond may cross the cell's edge. An IAO charge is an atom's charge in our DFT code's intrinsic atomic orbitals.", "bonds_in_HSE06": {"broken": ["N130–H236"], "formed": ["O180–H236"]}, "barrier_eV": {"HSE06": 2.33, "HISS": 2.51, "r²SCAN": 2.31, "RPBE": 2.16}, "reverse_barrier_eV": {"HSE06": 0.04, "HISS": 0.06, "r²SCAN": 0.04, "RPBE": 0.04}, "reaction_energy_eV": {"HSE06": 2.3, "HISS": 2.45, "r²SCAN": 2.27, "RPBE": 2.11}, "agreement_of_the_functionals": {"spread_of_the_barrier": "0.35 eV, or 15% of HSE06's barrier", "all_give_the_reaction_energy_one_sign": true}, "paths": {"HSE06": {"distance_along_it_angstrom": [0.0, 0.35, 0.64, 0.99, 1.36, 1.7, 2.06], "uncorrected_energy_eV": [0.0, 0.02, 0.12, 0.55, 1.76, 2.34, 2.31], "lengths_angstrom": {"N130–H236": [1.01, 1.02, 1.02, 1.03, 1.23, 1.62, 1.99], "O180–H236": [2.44, 2.38, 2.2, 1.81, 1.37, 1.07, 1.0]}}, "r²SCAN": {"distance_along_it_angstrom": [0.0, 0.35, 0.7, 1.0, 1.37, 1.71, 2.09], "uncorrected_energy_eV": [0.0, 0.02, 0.16, 0.56, 1.81, 2.31, 2.28], "lengths_angstrom": {"N130–H236": [1.02, 1.02, 1.02, 1.03, 1.26, 1.64, 2.03], "O180–H236": [2.43, 2.38, 2.14, 1.81, 1.36, 1.07, 1.0]}}}, "hydrogen's_vibrations_in_r²SCAN": {"moving_atoms_with_all_others_held": ["H236"], "harmonic_modes_per_cm": {"start": [502, 1179, 3331], "top": [58, 931, 2241], "end": [743, 1044, 3045]}, "note": "The top's unstable mode needs atoms that are held here, so it isn't among these, and the top's zero-point term keeps a mode too many.", "zero_point_energy_to_add_eV": {"barrier": {"H": -0.11, "D": -0.078}, "reverse_barrier": {"H": -0.099, "D": -0.07}, "reaction_energy": {"H": -0.011, "D": -0.008}}}, "rates": {"about": "Estimates as (kT/h) exp(−barrier/kT), with any zero-point term above, and with no entropy or tunnelling. They are for atoms that already lie as at that end, so the supply of a reactant isn't in them. A barrier under 0.15 eV has none, nor has a path with no top between its ends, or an end that is held or that lies over a dip. The isotope ratio is from the harmonic partition functions of the modes above. An error of 0.1 eV is a factor of 18 at 125 °C, and of 6 at 400 °C.", "forward at 125 °C": {"log10_per_second": {"HSE06": -15.2, "HISS": -17.5, "r²SCAN": -14.9, "RPBE": -13.0}, "spread_in_decades": 4.5, "rate_over_that_with_D_for_every_moving_H": 2.1}, "forward at 400 °C": {"log10_per_second": {"HSE06": -3.5, "HISS": -4.8, "r²SCAN": -3.3, "RPBE": -2.2}, "spread_in_decades": 2.6, "rate_over_that_with_D_for_every_moving_H": 1.5}}, "electrons_in_HSE06": {"gap of Si₀.₇₅Ge₀.₂₅, eV": 0.9, "start": {"iao_charges": {"H236": 0.33, "N130": -1.04, "O180": -0.93}}, "top": {"iao_charges": {"H236": 0.42, "N130": -1.17, "O180": -0.8}}, "end": {"iao_charges": {"H236": 0.44, "N130": -1.19, "O180": -0.77}}}, "ends_in_HSE06": {"start": [{"atom": "H236", "bonds_angstrom": {"N130": 1.015}}, {"atom": "N130", "bonds_angstrom": {"H236": 1.015, "Si160": 1.686, "Si3": 1.71}, "bond_angles_degrees": [110.3, 117.6, 132.0]}, {"atom": "O180", "bonds_angstrom": {"Si156": 1.603, "Si160": 1.614}, "bond_angles_degrees": [138.1]}], "end": [{"atom": "H236", "bonds_angstrom": {"O180": 0.998}}, {"atom": "N130", "bonds_angstrom": {"Si160": 1.61, "Si3": 1.659}, "bond_angles_degrees": [132.0]}, {"atom": "O180", "bonds_angstrom": {"H236": 0.998, "Si156": 1.696, "Si160": 1.817}, "bond_angles_degrees": [92.4, 113.3, 132.8]}]}, "near_atoms_in_HSE06_angstrom": {"start": {"H236": [-0.44, -0.67, 0.78], "O180": [0.5, 1.07, -0.64], "N130": [-0.53, 0.08, 1.46], "Si160": [0.29, 1.45, 0.91], "O232": [-0.16, -2.16, -0.39], "Si156": [1.71, 0.67, -1.62], "O195": [1.57, -0.8, -2.23], "O224": [1.73, 1.68, 1.57], "Si3": [-1.5, -0.19, 2.84], "O214": [3.06, 0.63, -0.73], "Si149": [-1.22, -2.48, -1.59], "O194": [1.86, -2.33, 1.26], "N129": [-0.49, 3.0, 0.99], "O221": [-2.5, -1.52, -1.44], "Si146": [0.87, -3.2, 0.33], "O171": [-1.86, 2.5, -1.23], "O207": [1.53, 1.68, -2.87], "Si136": [-0.82, 3.56, -0.59], "O202": [0.43, 3.69, -1.63], "Si1": [-2.78, 1.78, 2.86], "Si138": [0.69, 3.05, -3.1], "Si14": [-0.06, -0.34, 4.69]}, "top, those over 0.1 Å from the start": {"H236": [0.0, 0.0, 0.0], "O180": [0.43, 0.81, -0.54], "N130": [-0.31, 0.13, 1.58], "Si160": [0.34, 1.54, 1.09], "Si156": [1.7, 0.56, -1.62], "O224": [1.86, 1.9, 1.46], "O207": [1.42, 1.61, -2.8]}, "end, those over 0.1 Å from the start": {"H236": [0.05, -0.09, -0.26], "O180": [0.45, 0.77, -0.56], "N130": [-0.26, 0.12, 1.7], "Si160": [0.34, 1.49, 1.1], "Si156": [1.74, 0.56, -1.65], "O195": [1.62, -0.89, -2.27], "O224": [1.87, 1.88, 1.42], "O207": [1.44, 1.61, -2.81], "O202": [0.45, 3.61, -1.55]}}, "run_times": ["r²SCAN relaxation in our DFT code (235 atoms): 61 s on 16 vCPUs (AMD EPYC).", "r²SCAN single point with a search for lower states in our DFT code, 4 runs (235 atoms): 123 to 329 s each on 16 vCPUs (AMD EPYC, Intel Xeon).", "sketches of the reaction's routes from a model of springs: 6 s on 2 vCPUs (Intel Xeon).", "searches for saddles and their ends with a learned potential, and not DFT (235 atoms): 12 s on one shared H100.", "r²SCAN single point in our DFT code, 3 runs (235 atoms): 34 to 47 s each on 16 vCPUs (AMD EPYC).", "r²SCAN relaxation of a reaction's end in our DFT code, 6 runs (235 atoms): 58 to 177 s each on 16 vCPUs (AMD EPYC, Intel Xeon).", "r²SCAN elastic band in our DFT code (235 atoms): 474 s on 16 vCPUs (AMD EPYC).", "HSE06 relaxation in our DFT code (235 atoms): 268 s on 16 vCPUs (AMD EPYC).", "HSE06 single point with a search for lower states in our DFT code (235 atoms): 37 s on one H200.", "HSE06 relaxation of a reaction's end in our DFT code, 2 runs (235 atoms): 169 to 419 s each on 16 vCPUs (AMD EPYC, Intel Xeon).", "HSE06 elastic band in our DFT code (235 atoms): 1,365 s on 32 vCPUs (AMD EPYC).", "HSE06 single point with a search for lower states in our DFT code, 3 runs (235 atoms): 595 to 1,558 s each on 32 vCPUs (AMD EPYC, AMD EPYC 9755, Intel Xeon).", "HISS single point with a search for lower states in our DFT code, 3 runs (235 atoms): 497 to 961 s each on 32 vCPUs (AMD EPYC, AMD EPYC 9755).", "HISS single point with a search for lower states in our DFT code (235 atoms): 57 s on one H200.", "RPBE single point with a search for lower states in our DFT code, 4 runs (235 atoms): 71 to 222 s each on 16 vCPUs (AMD EPYC, Intel Xeon).", "r²SCAN displacements of hydrogen in our DFT code, 3 runs (235 atoms): 207 to 468 s each on 16 vCPUs (AMD EPYC, Intel Xeon)."]}